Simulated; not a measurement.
{"formula": "Fe3Al2Si3O12", "space_group": "Cc", "property": "the thermal expansion, the Grüneisen parameter, and the volume and bulk modulus when warm", "method": {"name": "quasi-harmonic phonons, starting from the crystal as relaxed in r²SCAN+U (U = 2.5 eV on Fe)", "program": "The DFT code; the learned potential PET-OMat", "settings": {"functional": "r2SCAN+U", "axes": false}, "run_in": "r²SCAN+U", "by_quantity": ["bulk modulus: r²SCAN+U, Reuss's bound at 300 K", "Grüneisen parameter, linear thermal expansion: r²SCAN+U, quasi-harmonic to first order, at 300 K", "heat capacity: r²SCAN+U, quasi-harmonic to first order, at constant pressure, with the electrons' part, if any, at 300 K", "mean linear thermal expansion: r²SCAN+U, quasi-harmonic to first order"], "in_general": "Phonons at a few wavevectors are calculated with the crystal pulled and pushed, after relaxing it in the chosen functional. Grüneisen's relation gives the expansion, at the volume of 0 K. Further anharmonicity and magnetic disorder are left out. For 50 simple crystals at 300 K, PBEsol and r²SCAN were typically 5–10% off measurement, and one time in ten a quarter off (Adachi, 2009; Corruccini and Gniewek, 1961; others). The DFT code gives the forces and stresses. Our own scripts take the compliance and the phonons by finite differences, and sum over the modes. Learned potentials, on structures that they relaxed, usually guide the choice of wavevectors and swelling.", "caveats": ["Learned potentials only chose its wavevectors and screened its stability.", "Here the full approximation takes each frequency as a straight line in the strain. In our test on seven cubic crystals, a fifth to a third of its rise over the first-order value came from that simplification.", "This first-order formula was chosen here over the full quasi-harmonic one because it matched measured expansions better, and this crystal may have been among those compared."]}, "caution": "Some of these results are doubtful; see the notes after them.", "structure": {"cell": {"a": 16.314, "b": 11.537, "c": 11.535, "beta": 134.99}, "sites": [["Fe", "4a", 0, 0.0018, 0], ["Fe", "4a", 0.0002, 0.4979, 0.2502], ["Fe", "4a", 0.123, 0.2524, 0.2493], ["Fe", "4a", 0.2464, 0.375, 0.6198], ["Fe", "4a", 0.2509, 0.1249, 0.125], ["Fe", "4a", 0.3731, 0.2479, 0.9995], ["Al", "4a", 0.2479, 0.0009, 0.373], ["Al", "4a", 0.2488, 0.4985, 0.8726], ["Al", "4a", 0.4965, 0.2512, 0.8723], ["Al", "4a", 0.499, 0.2497, 0.3744], ["Si", "4a", 0.123, 0.2495, 0.7472], ["Si", "4a", 0.2474, 0.125, 0.6235], ["Si", "4a", 0.2483, 0.375, 0.1239], ["Si", "4a", 0.373, 0.2504, 0.4973], ["Si", "4a", 0.4971, 0.0003, 0.9971], ["Si", "4a", 0.4969, 0.4997, 0.2469], ["O", "4a", 0.0324, 0.1994, 0.5598], ["O", "4a", 0.0327, 0.2982, 0.7548], ["O", "4a", 0.0447, 0.4024, 0.453], ["O", "4a", 0.0464, 0.0972, 0.8874], ["O", "4a", 0.0947, 0.0486, 0.2544], ["O", "4a", 0.0952, 0.4531, 0.1863], ["O", "4a", 0.1502, 0.2163, 0.4777], ["O", "4a", 0.1505, 0.2855, 0.076], ["O", "4a", 0.1983, 0.0338, 0.6712], ["O", "4a", 0.2003, 0.4657, 0.9779], ["O", "4a", 0.2125, 0.3471, 0.7864], ["O", "4a", 0.2144, 0.1526, 0.8874], ["O", "4a", 0.2813, 0.3477, 0.4532], ["O", "4a", 0.2829, 0.1527, 0.3581], ["O", "4a", 0.296, 0.0347, 0.5741], ["O", "4a", 0.2984, 0.4656, 0.2707], ["O", "4a", 0.3449, 0.2151, 0.7704], ["O", "4a", 0.3453, 0.2831, 0.173], ["O", "4a", 0.4001, 0.0489, 0.9914], ["O", "4a", 0.4002, 0.4488, 0.0601], ["O", "4a", 0.4467, 0.4026, 0.7862], ["O", "4a", 0.4489, 0.0975, 0.3583], ["O", "4a", 0.4637, 0.2025, 0.686], ["O", "4a", 0.4643, 0.2995, 0.4918]], "relaxed_in": "r²SCAN+U (U = 2.5 eV on Fe)", "starting_structure": "a measured one from the Crystallography Open Database"}, "values": {"mean_linear_thermal_expansion_at_300_K_by_r²SCAN+U_in_10⁻⁶/K": 9.3, "mean_linear_thermal_expansion_from_300_to_1000_K_by_r²SCAN+U_in_10⁻⁶/K": 10.9, "mean_Grüneisen_parameter_at_300_K_by_r²SCAN+U": 1.68, "thermal_pressure_coefficient_at_300_K_by_r²SCAN+U_in_MPa/K": 4.83, "Reuss_bulk_modulus_at_300_K_by_r²SCAN+U_in_GPa": "170.4 (and 179.7 at 0 K without vibrations)", "heat_capacity_at_constant_pressure_at_300_K_by_r²SCAN+U_in_J/(K·mol_of_atoms)": 17.0, "volume_at_300_K_with_vibrations_by_r²SCAN+U_in_Å³_per_atom": "9.73 (and 9.60 without them)", "mean_linear_thermal_expansion_at_300_K_in_the_full_quasi-harmonic_approximation_by_r²SCAN+U_in_10⁻⁶/K": 9.8, "share_of_the_positive_part_of_the_expansion_at_300_K_that_modes_with_a_negative_Grüneisen_parameter_cancel_by_r²SCAN+U_in_%": 0}, "notes_on_the_results": {"notes": ["Thermal expansion, quasi-harmonic to first order, in the DFT code with r²SCAN+U. The phonons are frozen waves at one special wavevector, in a supercell of 160 atoms, with the crystal pulled and pushed by up to 0.8%. The wavevectors were chosen by the learned potential PET-OMat, which gives 11.8 × 10⁻⁶/K for the mean coefficient, on a structure that the potential relaxed and DFT didn't. DFT's coefficient is far from that, so how much is missed by taking so few isn't known.", "At 300 K the mean linear coefficient is 9.3 × 10⁻⁶/K. The mean coefficient is 4.8 at 100 K, 7.8 at 200 K, 10.1 at 400 K, 10.6 at 500 K, 11.1 at 700 K, 11.5 at 1000 K and 11.6 at 1300 K, and averages 10.9 from 300 to 1000 K. The modes and the stiffness are kept as at 0 K, so a real crystal's coefficient usually rises further when hot.", "At 300 K the coefficient is the mean Grüneisen parameter, 1.68, times the heat capacity, 2.88 J/(K cm³), over three times the bulk modulus, 173.9 GPa by Reuss's bound, all at the volume that zero-point motion gives at 0 K. The first two multiply to the thermal pressure coefficient, by which the pressure rises at fixed volume: 4.83 MPa/K. The full quasi-harmonic approximation, which lets the crystal soften as it swells, gives 9.8 × 10⁻⁶/K, and in insulators tends to overshoot. Here the full approximation takes each frequency as a straight line in the strain. In our test on seven cubic crystals, a fifth to a third of its rise over the first-order value came from that simplification.", "The lowest third of the modes, at 192 cm⁻¹ on average and with 43% of their kinetic energy on Fe, have a Grüneisen parameter of 2.54, and add 6.4 × 10⁻⁶/K to the mean coefficient. For the middle third (409 cm⁻¹, 69% on O) those are 1.01 and 2.0, and for the highest (784 cm⁻¹, 70% on O) 0.82 and 0.8. Each parameter may be off by 0.4 or more. No mode at these wavevectors has a negative Grüneisen parameter.", "Zero-point motion changes the static crystal's volume by +0.86%, and warming to 300 K by a further +0.52%, which makes 9.73 Å³ per atom. That takes the bulk modulus from the static crystal's 179.7 GPa to 170.4. The heat capacity at 300 K is 16.8 J/(K·mol of atoms) at constant volume, and 17.0 at constant pressure.", "The calculated modes' frequencies follow, in cm⁻¹ at the volume of 0 K, with each one's Grüneisen parameter under an even pressure in brackets. At q = (0, 0, 1/2): 2 × 82 (2.88), 2 × 84 (3.67), 2 × 100 (7.14), 2 × 104 (4.89), 2 × 106 (6.41), 2 × 111 (5.24), 2 × 113 (4.97), 2 × 119 (4.56), 2 × 125 (4.13), 2 × 126 (3.09), 2 × 132 (3.08), 2 × 136 (3.74), 2 × 144 (2.79), 2 × 148 (1.99), 2 × 158 (2.08), 2 × 161 (2.23), 2 × 172 (1.82), 2 × 174 (1.67), 2 × 179 (1.69), 2 × 184 (1.87), 2 × 189 (1.46), 2 × 197 (1.91), 2 × 210 (1.69), 2 × 214 (1.73), 2 × 223 (1.66), 2 × 233 (1.35), 2 × 235 (1.50), 2 × 242 (1.10), 2 × 244 (1.48), 2 × 252 (1.58), 2 × 252 (1.45), 2 × 263 (1.39), 2 × 265 (1.59), 2 × 271 (1.33), 2 × 277 (1.40), 2 × 279 (1.45), 2 × 288 (1.46), 2 × 289 (1.37), 2 × 296 (1.07), 2 × 297 (1.41), 2 × 302 (1.35), 2 × 304 (1.32), 2 × 314 (1.24), 2 × 319 (0.96), 2 × 323 (1.08), 2 × 330 (1.39), 2 × 341 (1.30), 2 × 345 (1.03), 2 × 351 (1.16), 2 × 354 (1.07), 2 × 356 (0.86), 2 × 360 (1.29), 2 × 364 (0.89), 2 × 367 (0.93), 2 × 371 (0.77), 2 × 378 (0.86), 2 × 384 (0.98), 2 × 394 (0.91), 2 × 396 (1.02), 2 × 405 (0.84), 2 × 407 (1.00), 2 × 415 (1.18), 2 × 419 (0.71), 2 × 429 (1.02), 2 × 434 (0.83), 2 × 437 (0.82), 2 × 439 (1.04), 2 × 449 (1.12), 2 × 449 (1.01), 2 × 463 (1.21), 2 × 464 (0.99), 2 × 480 (0.90), 2 × 491 (0.95), 2 × 495 (0.89), 2 × 496 (0.87), 2 × 499 (0.83), 2 × 504 (0.83), 2 × 506 (0.94), 2 × 512 (0.84), 2 × 513 (0.88), 2 × 531 (0.83), 2 × 534 (0.78), 2 × 540 (0.92), 2 × 562 (0.79), 2 × 570 (0.80), 2 × 574 (0.79), 2 × 577 (0.88), 2 × 586 (0.91), 2 × 589 (0.82), 2 × 604 (0.59), 2 × 608 (1.00), 2 × 622 (0.54), 2 × 627 (0.64), 2 × 629 (0.69), 2 × 632 (0.69), 2 × 657 (0.77), 2 × 856 (1.00), 2 × 858 (0.98), 2 × 860 (0.96), 2 × 863 (0.82), 2 × 864 (0.95), 2 × 866 (0.92), 2 × 871 (0.86), 2 × 876 (0.87), 2 × 880 (0.97), 2 × 883 (0.90), 2 × 888 (0.86), 2 × 895 (0.87), 2 × 899 (0.85), 2 × 904 (0.83), 2 × 914 (0.92), 2 × 920 (0.88), 2 × 927 (0.94), 2 × 933 (0.87), 2 × 952 (0.89), 2 × 961 (0.86), 2 × 972 (0.81), 2 × 1017 (0.77), 2 × 1021 (0.78), 2 × 1035 (0.75). Here q is in the reciprocal axes of the conventional cell.", "In DFT the crystal is stable at the wavevectors that were calculated, near the volume that zero-point motion gives it, and hasn't been tested elsewhere. It is stable throughout the zone in the learned potential PET-OMat, on a structure that the potential relaxed and DFT didn't. Left out are defects, melting and other changes of phase, and any anharmonicity beyond the modes' shift with strain. The spins keep their order at 0 K, so what its loss does to the volume, which makes Invar and other magnets shrink, is left out too."], "on_the_method": {"caveats": ["Each parameter may be off by 0.4 or more."]}}, "run_times": {"this_calculation": ["The learned potential PET-OMat, relaxation, and quasi-harmonic phonons in supercells (80-atom unit cell): 6.0 min on 16 vCPUs (Intel Xeon).", "r²SCAN+U single point, 488 runs (spin-polarised): from 71 s (80 atoms, 32 k-points) to 15 min (160 atoms, 12 k-points) on 16 vCPUs, summing to 27 h.", "Together these used 432 vCPU-hours."]}}